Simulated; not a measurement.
{"formula": "CuMg3O4", "space_group": "Pm-3m", "property": "magnetic ground state among collinear orders", "method": {"name": "r²SCAN", "program": "dft", "known_error": "On oxides and halides that come out as metals without a U in our tests, it told rightly whether a magnet has a net moment or is an antiferromagnet in 25 of 44, and gave moments to 32 of 38 that have no magnetic order."}, "notes": ["The moments are spins alone, and a site's is that within a sphere whose radius is about 0.4 of its atom's shortest bond.", "A label such as O2 counts that element's sites, in the structure's order.", "Without a U, r²SCAN can turn an insulating oxide or halide with moments into a metal.", "r²SCAN can give a metal moments that are too large, or that the real one lacks, and can choose the wrong order."], "caution": "Some of these results are doubtful; see the notes after them.", "values": {"magnetic_order": "antiferromagnetic", "kind_of_order_is_decided_in_this_method": true, "net_moment_μB_per_formula_unit": 0.0, "site_moments_μB": {"Cu": [0.39, -0.39], "O2": [0.07, -0.07, 0.0]}, "list_of_orders": [{"order": "the ground state's order (spins opposed in 1/3 of the Cu–Cu pairs at 4.20 Å)", "energy_meV_per_magnetic_atom": -6.2}, {"order": "parallel spins", "energy_meV_per_magnetic_atom": 0}, {"order": "no moments", "energy_meV_per_magnetic_atom": 0.6}]}, "structure": {"cell": {"a": 4.199}, "sites": [["Cu", "1a", 0, 0, 0], ["Mg", "3c", 0, 0.5, 0.5], ["O", "1b", 0.5, 0.5, 0.5], ["O", "3d", 0.5, 0, 0]], "relaxed_in": "r²SCAN", "starting_structure": "a calculated one from the Materials Project"}, "ground_state": {"method": "r²SCAN", "program": "dft", "energy_above_hull_meV_per_atom": 30}, "notes_on_the_results": {"notes": ["By their coarse meshes of k-points, the list's energies can be several meV off.", "Spins are opposed in 1/3 of the Cu–Cu pairs at 4.20 Å and in 2/3 at 5.94 Å. The spins form alternating (100) layers, 4.2 Å apart. The pairs that O bridges at over 140° are Cu–O–Cu at 4.20 Å (180°), 1/3 opposed.", "This is the lowest state found from five collinear starts. The list's distances and energies, per Cu, are from rougher runs with fewer k-points, on the structure relaxed from parallel spins. With the two compared states relaxed and with the full k-points, this state lies 8.4 meV per Cu below parallel spins.", "In its magnetic order, a distortion strains the crystal by up to 0.3%, which is averaged out in the structure that is given."]}}